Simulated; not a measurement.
{"formula": "URuAl", "space_group": "P-62m", "property": "plasma frequency and Fermi velocity", "method": {"name": "r²SCAN", "program": "The DFT code and BoltzTraP2 26.3.1", "known_error": "In our tests on 28 metals, its plasma frequencies missed the measured ones by 13% in the median and were mostly too high, most of all in the magnets Fe and FeSn, at 1.7 and 2.6 times the measured."}, "notes": ["BoltzTraP2 interpolated the bands from 288 irreducible k-points. The sums over the Fermi surface are at 300 K, without spin–orbit coupling. The plasma frequency is Drude's, unscreened. All electrons are taken to have one mean free path λ, which isn't calculated. Correlations that make electrons heavier are left out.", "In reality an actinide's 5f bands are much changed by spin–orbit coupling and by correlation, which are left out, so these figures are only a rough guide wherever those bands reach the Fermi level.", "These are the figures of the magnetic order that is given, and can change much with that order.", "The remaining notes are on the crystal's structure and ground state.", "A partly filled 5f shell has several states in r²SCAN, and a calculation can end in one that is up to 0.1 eV per atom above the lowest, with another gap and another ranking of the magnetic orders. In our tests, r²SCAN's volumes for metals with moments on uranium ran from 4% too small to 7% too large.", "DFT can miss strong correlation in the 5f bands of uranium, so the real states at the Fermi level may be quite different.", "r²SCAN can give a metal moments that are too large, or that the real one lacks, and can choose the wrong order."], "caution": "The crystal's structure or ground state is in some doubt; see the notes after the results.", "values": {"plasma_frequency_eV": 2.48, "rms_fermi_velocity_1e5_m_per_s": 2.07, "resistivity_times_mean_free_path_1e-16_ohm_m2": 19.6, "lowest_plasma_frequency_eV": 2.27, "highest_plasma_frequency_eV": 2.83, "resistivity_times_mean_free_path_along_best_axis_1e-16_ohm_m2": 13.8, "resistivity_times_mean_free_path_along_worst_axis_1e-16_ohm_m2": 24.9, "spin_polarisation_of_current_percent": -52}, "structure": {"cell": {"a": 6.782, "c": 4.157}, "sites": [["U", "3f", 0.4269, 0, 0], ["Ru", "1a", 0, 0, 0], ["Ru", "2d", "1/3", "2/3", 0.5], ["Al", "3g", 0.7687, 0, 0.5]], "relaxed_in": "r²SCAN", "starting_structure": "a calculated one from the Materials Project"}, "ground_state": {"method": "r²SCAN", "program": "dft", "energy_above_hull_meV_per_atom": 47, "magnetic_order": "ferromagnetic"}, "notes_on_the_results": {"notes": ["The plasma frequency is 2.27 eV in the ab plane and 2.83 along c, with a root mean square of 2.48.", "The resistivity times λ is 24.9 × 10⁻¹⁶ Ω m² in the ab plane and 13.8 along c, with a harmonic mean of 19.6.", "The mean plasma frequency is 1.22 eV for the majority spin and 2.16 eV for the minority spin, which add in squares. In these sums the two spins have 0.58 and 0.43 states per eV and atom, with root-mean-square velocities of 1.35 and 2.76 × 10⁵ m/s. With one relaxation time, the current's spin polarisation is 52%, in favour of the minority spin.", "The remaining notes are on the crystal's structure and ground state.", "The ground state's moments on uranium are the spins alone, without the orbital moments that spin–orbit coupling brings. The real moments on uranium, and their order, may be quite different, and in many such metals they vanish."]}, "run_times": {"this_property": ["r²SCAN single point with band energies, 5 runs (9 atoms, 768 k-points, spin-polarised): from 72 s (bands at 48 k-points) to 91 s (bands at 288 k-points) on 16 vCPUs (AMD EPYC), summing to 6.7 min.", "BoltzTraP2, band interpolation and Boltzmann transport, 3 runs (9 atoms, 17 bands): from 7 s (288 irreducible k-points) to 8 s (126 irreducible k-points) on 4 vCPUs (Intel Xeon), summing to 23 s.", "Together these used 1.8 vCPU-hours."]}}